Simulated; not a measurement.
{"formula": "Tb2InGe2", "space_group": "P4/mbm", "property": "Bader charges", "method": {"name": "r²SCAN, with Bader's analysis of the density", "program": "our DFT code", "known_error": "In our tests on ten compounds of lanthanides with 4f in the core, our DFT code's charge on the lanthanide was 0.03 to 0.08 e higher than VASP's, and no other element's differed by more."}, "notes": ["A Bader charge is not an oxidation state: in a salt it's usually smaller, and in an alloy it also counts how the atoms share the space.", "Our own script averages the atoms' charges, and gives any maximum of the density on a bond between two like atoms of a non-metal or metalloid to those atoms.", "Electrons between the atoms, as in an electride, count as an atom's unless the density has a maximum there.", "The remaining notes are on the crystal's structure and ground state.", "Tb is calculated as trivalent, with its 4f electrons held in the core, so their moment and levels are left out. Its PAW file is pslibrary's, regenerated with an added f projector that was set by agreement with VASP."], "structure": {"cell": {"a": 7.365, "c": 4.205}, "sites": [["Tb", "4g", 0.1789, 0.6789, 0], ["In", "2b", 0, 0, 0.5], ["Ge", "4h", 0.3795, 0.8795, 0.5]], "relaxed_in": "r²SCAN", "starting_structure": "a measured one from the Crystallography Open Database"}, "values": {"mean_charges_e": {"Tb": 1.45, "In": -0.35, "Ge": -1.28}, "mean_basin_volumes_Å3": {"Tb": 18.4, "In": 27.0, "Ge": 25.1}}, "ground_state": {"method": "r²SCAN", "program": "our DFT code", "energy_above_hull_meV_per_atom": 0, "magnetic_order_without_4f_moments": "none"}, "run_times": {"this_property": ["Our DFT code, r²SCAN single point with Bader charges (10 atoms, 384 k-points): 34 s on 4 vCPUs (AMD EPYC)."]}}